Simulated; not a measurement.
{"formula": "ZnIn2Se2S2", "space_group": "C2", "property": "phonon spectrum", "method": {"name": "harmonic phonons by finite displacements in r²SCAN+rVV10", "program": "The DFT code for the forces and phonopy 4.13 for the dynamical matrices, with our own scripts for the force constants, their interpolation and the sums", "known_error": "In our tests of r²SCAN on insulators without moments, the highest optical frequency at Γ, without any longitudinal shift, was typically 1.3% from the measured one (91 crystals) and the entropy at 298 K 1.2% (62), with nine in ten within about 6 and 4%, but one soft polar mode was 30% too low. Those tests had phonopy's usual interpolation, and not this one, which hasn't been tested against measurement. It's least sure for the softest sound waves, which it can make too stiff or too soft, and so for the displacements, above all in layers, chains or molecules."}, "notes": ["The force constants are from frozen waves at 6 distinct wavevectors, on a superlattice that is at least 11 Å across.", "The LO–TO splitting is from Born charges and ε∞ found by perturbation theory with r²SCAN.", "The optical frequencies at Γ are without the shift of the longitudinal modes.", "The sums over the modes are given whether or not the crystal survives to each temperature, and leave out anharmonicity and thermal expansion.", "An instability between the calculated wavevectors could be missed, as could a weak one to a uniform strain.", "The Debye temperature is that of a Debye spectrum with the same mean frequency, and can lie far from the usual one, which rests on the sound waves.", "Wavevectors q are in the reciprocal axes of the conventional cell. After ≡ comes the shortest equivalent one.", "The remaining notes are on the crystal's structure and ground state.", "The gap in r²SCAN+rVV10 is typically 20 to 30% too narrow, by our tests."], "values": {"has_imaginary_modes": false, "highest_frequency_cm-1": 333, "optical_frequencies_at_gamma_cm-1": [71, 78, 82, 88, 108, 110, 169, 186, 202, 205, 208, 218, 240, 241, 287, 302, 307, 316], "highest_longitudinal_frequency_at_gamma_cm-1": 333, "frequencies_at_zone_boundary_cm-1": {"q = (0, 0, 1/2)": [34, 47, 56, 62, 68, 69, 85, 94, 134, 185, 186, 195, 198, 209, 220, 247, 248, 286, 305, 312, 315], "q = (1, 0, 1/2)": [38, 48, 50, 53, 61, 79, 88, 111, 117, 174, 188, 203, 205, 213, 221, 239, 240, 285, 303, 310, 328], "q = (1/2, 1/2, 1/2)": [40, 57, 70, 73, 79, 83, 92, 98, 110, 166, 182, 196, 201, 218, 228, 236, 243, 301, 304, 314, 321], "q = (1/2, 1/2, 0)": [42, 57, 68, 73, 80, 83, 94, 98, 108, 171, 174, 198, 202, 216, 227, 239, 245, 297, 304, 315, 322], "q = (1, 0, 0) ≡ (0, 1, 0)": [50, 55, 57, 63, 70, 81, 82, 93, 107, 163, 189, 206, 207, 213, 220, 245, 250, 290, 304, 308, 332]}, "dispersion_cm-1": {"(ζ, 0, 0)": {"ζ = 0": [0, 0, 0, 72, 78, 82, 88, 109, 110, 169, 189, 202, 208, 211, 228, 241, 244, 295, 302, 316, 326], "ζ = 1/4*": [32, 34, 46, 71, 81, 86, 87, 97, 114, 169, 184, 201, 203, 215, 229, 240, 243, 295, 303, 314, 325], "ζ = 1/2*": [47, 53, 58, 72, 85, 86, 91, 98, 109, 172, 174, 199, 202, 216, 229, 239, 244, 298, 303, 314, 323], "ζ = 3/4*": [51, 57, 58, 69, 72, 86, 86, 98, 107, 165, 186, 199, 205, 213, 228, 238, 249, 295, 305, 312, 324], "ζ = 1": [50, 55, 57, 63, 70, 81, 82, 93, 107, 163, 189, 206, 207, 213, 220, 245, 250, 290, 304, 308, 332]}, "(0, ζ, 0)": {"ζ = 0": [0, 0, 0, 71, 78, 83, 88, 108, 117, 170, 186, 203, 205, 218, 220, 240, 245, 287, 307, 314, 333], "ζ = 1/4*": [16, 16, 25, 71, 77, 81, 86, 107, 115, 169, 186, 203, 205, 218, 219, 240, 246, 288, 307, 313, 333], "ζ = 1/2*": [31, 32, 49, 70, 73, 77, 83, 107, 109, 167, 188, 204, 206, 216, 220, 242, 248, 289, 306, 311, 332], "ζ = 3/4*": [43, 45, 64, 67, 68, 74, 82, 100, 107, 164, 188, 206, 207, 214, 220, 244, 249, 290, 305, 309, 332], "ζ = 1": [50, 55, 57, 63, 70, 81, 82, 93, 107, 163, 189, 206, 207, 213, 220, 245, 250, 290, 304, 308, 332]}, "(0, 0, ζ)": {"ζ = 0": [0, 0, 0, 72, 79, 82, 88, 109, 110, 169, 191, 202, 208, 218, 228, 241, 243, 288, 302, 316, 321], "ζ = 1/8*": [18, 26, 35, 71, 75, 82, 89, 99, 119, 168, 187, 203, 207, 219, 227, 241, 243, 288, 302, 317, 320], "ζ = 1/4*": [30, 49, 57, 65, 71, 81, 88, 91, 127, 167, 184, 201, 205, 220, 223, 243, 244, 288, 303, 316, 318], "ζ = 3/8*": [35, 55, 58, 63, 67, 72, 85, 92, 132, 175, 188, 196, 201, 215, 220, 246, 246, 287, 304, 314, 316], "ζ = 1/2": [34, 47, 56, 62, 68, 69, 85, 94, 134, 185, 186, 195, 198, 209, 220, 247, 248, 286, 305, 312, 315]}}, "density_of_states": {"bin_width_cm-1": 20, "percent_of_modes": [0, 3, 9, 13, 11, 5, 1, 0, 5, 9, 10, 8, 6, 0, 4, 11, 4]}, "mean_frequency_cm-1": 171, "mean_frequency_by_element_cm-1": {"Zn": 144, "In": 126, "Se": 151, "S": 248}, "debye_temperature_of_the_mean_frequency_K": 328, "widest_gap_cm-1": 34, "branch_groups": [{"branches": 9, "range_cm-1": [0, 134], "kinetic_energy_percent": {"In": 44, "Se": 27, "Zn": 18, "S": 11}}, {"branches": 8, "range_cm-1": [163, 251], "kinetic_energy_percent": {"Se": 45, "In": 20, "S": 19, "Zn": 16}}, {"branches": 4, "range_cm-1": [285, 333], "kinetic_energy_percent": {"S": 85, "In": 10}}], "zero_point_energy_meV_per_atom": 31.8, "vibrational_free_energy_meV_per_atom": {"50 K": 31, "100 K": 26, "200 K": 5, "298 K": -27, "600 K": -167, "1000 K": -411}, "vibrational_entropy_J_per_K_mol_atoms": {"50 K": 5.3, "100 K": 13.4, "200 K": 26.4, "298 K": 35.4, "600 K": 52.2, "1000 K": 64.8}, "isochoric_heat_capacity_J_per_K_mol_atoms": {"50 K": 8.3, "100 K": 15.5, "200 K": 21.5, "298 K": 23.2, "600 K": 24.5, "1000 K": 24.8}, "isochoric_specific_heat_at_298_K_J_per_g_K": 0.315, "mean_on_site_force_constant_N_per_m": {"Zn": 100, "In": 155, "Se": 128, "S": 130}, "rms_displacement_along_one_axis_at_298_K_Å": {"Zn": 0.12, "In": 0.114, "Se": 0.11, "S": 0.112}, "rms_displacement_along_one_axis_at_0_K_Å": {"Zn": 0.05, "In": 0.042, "Se": 0.044, "S": 0.054}, "rms_displacement_by_axis_at_298_K_Å": {"Zn": {"a": 0.115, "b": 0.123, "c": 0.117}, "In": {"a": 0.111, "b": 0.111, "c": 0.116}, "Se": {"a": 0.109, "b": 0.113, "c": 0.111}, "S": {"a": 0.105, "b": 0.111, "c": 0.111}}}, "structure": {"cell": {"a": 7.849, "b": 11.291, "c": 5.585, "beta": 134.44}, "sites": [["Zn", "2a", 0, 0, 0], ["In", "2a", 0, 0.503, 0], ["In", "2b", 0, 0.7586, 0.5], ["Se", "4c", 0.2104, 0.1372, 0.477], ["S", "4c", 0.2469, 0.3772, 0.9741]], "relaxed_in": "r²SCAN+rVV10", "starting_structure": "a calculated one from the Open Quantum Materials Database"}, "ground_state": {"method": "r²SCAN+rVV10", "program": "dft", "energy_above_hull_meV_per_atom": 20, "magnetic_order": "none"}, "notes_on_the_results": {"notes": ["For the interpolation, each force constant, apart from the dipoles' part, which is summed by Ewald's method, is shared among its pair's periodic images, with weights that fall as the seventh power of their distance, and the shares are then adjusted to meet Born and Huang's conditions of rotational invariance and zero stress. That leaves the modes at the superlattice's own wavevectors as they were calculated.", "The zone's boundary is listed only where a wave doubles the cell. The softest mode there has 51% of its kinetic energy on In and 35% on Se. In moves furthest.", "The dispersion's lines are in the reciprocal axes of the conventional cell, and run from Γ up to the wave that doubles the primitive cell. A point with * is interpolated, which is least sure for the lowest branches, and can make a real mode imaginary, or an imaginary one real. At ζ = 0 the longitudinal modes have their shift for that direction."]}, "run_times": {"this_property": ["r²SCAN+rVV10 single point, 25 runs (7 atoms, 128 k-points): 17 to 23 s each on 4 vCPUs (AMD EPYC), summing to 8.2 min.", "r²SCAN+rVV10 single point, 78 runs (14 atoms, 64 k-points): 9 to 18 s each on 16 vCPUs (AMD EPYC), summing to 18 min.", "r²SCAN DFPT permittivity and Born charges with their ground state (7 atoms, 90 k-points, 320-point k-mesh for the density and further k-points of its own for the field's response): 72 s on 16 vCPUs (AMD EPYC).", "phonopy, phonon spectrum and thermal properties from given force constants (7 atoms): 3 s on 4 vCPUs (AMD EPYC).", "phonopy, phonon spectrum and thermal properties from given force constants (7 atoms): 8 s on 1 vCPU (Intel Xeon).", "phonopy, phonon density of states from given force constants (7 atoms): 3 s on 1 vCPU (Intel Xeon).", "phonopy, phonon dispersion from given force constants (7 atoms): 1 s on 1 vCPU (Intel Xeon).", "Together these used 5.8 vCPU-hours."]}}